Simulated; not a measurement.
{"formula": "PdPtZn", "space_group": "Cmmm", "property": "plasma frequency and Fermi velocity", "method": {"name": "r²SCAN", "program": "The DFT code and BoltzTraP2 26.3.1", "known_error": "In our tests on 28 metals, its plasma frequencies missed the measured ones by 13% in the median and were mostly too high, most of all in the magnets Fe and FeSn, at 1.7 and 2.6 times the measured."}, "notes": ["BoltzTraP2 interpolated the bands from 375 irreducible k-points. The sums over the Fermi surface are at 300 K, without spin–orbit coupling. The plasma frequency is Drude's, unscreened. All electrons are taken to have one mean free path λ, which isn't calculated. Correlations that make electrons heavier are left out."], "structure": {"cell": {"a": 4.011, "b": 10.679, "c": 4.021}, "sites": [["Pd", "4i", 0, 0.3433, 0], ["Pt", "4j", 0, 0.1567, 0.5], ["Zn", "2a", 0, 0, 0], ["Zn", "2c", 0.5, 0, 0.5]], "relaxed_in": "r²SCAN", "starting_structure": "a calculated one from the Alexandria database"}, "values": {"plasma_frequency_eV": 6.33, "rms_fermi_velocity_1e5_m_per_s": 7.5, "resistivity_times_mean_free_path_1e-16_ohm_m2": 9.89, "lowest_plasma_frequency_eV": 6.04, "highest_plasma_frequency_eV": 6.51, "resistivity_times_mean_free_path_along_best_axis_1e-16_ohm_m2": 9.48, "resistivity_times_mean_free_path_along_worst_axis_1e-16_ohm_m2": 10.3}, "ground_state": {"method": "r²SCAN", "program": "dft", "energy_above_hull_meV_per_atom": 10, "magnetic_order": "none"}, "notes_on_the_results": {"notes": ["The plasma frequency is 6.51 eV along b, 6.43 along a and 6.04 along c, with a root mean square of 6.33. On their own k-mesh, these sums have 0.39 states per eV and atom at the Fermi level.", "The resistivity times λ is 9.48 × 10⁻¹⁶ Ω m² along a, 9.94 along b and 10.3 along c, with a harmonic mean of 9.89."]}, "run_times": {"this_property": ["r²SCAN single point with band energies, 2 runs (6 atoms, 560 k-points): 8 s (bands at 156 k-points) and 12 s (bands at 320 k-points) on 4 vCPUs (AMD EPYC).", "r²SCAN single point with band energies (6 atoms, 560 k-points, bands at 375 k-points): 8 s on 16 vCPUs (Intel Xeon).", "BoltzTraP2, band interpolation and Boltzmann transport, 2 runs (6 atoms, 5 bands): 8 s (156 irreducible k-points) and 10 s (375 irreducible k-points) on 4 vCPUs (AMD EPYC).", "Together these used 4.7 vCPU-minutes."]}}